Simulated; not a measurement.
{"formula": "CrVO3", "space_group": "P1", "property": "magnetic ground state among collinear orders", "method": {"name": "r²SCAN+U (U = 1 eV on Cr and 1 eV on V)", "program": "dft", "known_error": "On oxides and halides with a U in our tests, it told rightly whether a magnet has a net moment or is an antiferromagnet in 158 of 184, missed measured ordered moments by 0.3 μB on average, and gave an order to 10 of 11 that really have none. Its competing phases and elements may have used any of our builds. Put on one zero, their energies agreed within 0.13 meV per atom in nine of ten, but about one magnetic run in fifty ended in another state."}, "notes": ["The moments are spins alone, and a site's is that within a sphere whose radius is about 0.4 of its atom's shortest bond.", "A label such as Cr1 counts that element's sites, in the structure's order.", "In our tests on oxides, the gap in r²SCAN with a U missed measured ones by 0.5 eV on average, and was about as often too wide as too narrow."], "caution": "Some of these results are doubtful; see the notes after them.", "structure": {"cell": {"a": 5.005, "b": 5.431, "c": 7.354, "alpha": 83.52, "beta": 90.01, "gamma": 89.93}, "sites": [["Cr", "1a", 0, 0, 0], ["Cr", "1a", -0.0018, 0.6114, 0.3066], ["Cr", "1a", -0.0001, 0.607, 0.8083], ["Cr", "1a", 0.4989, 0.1105, 0.3045], ["V", "1a", 0.4984, 0.1046, 0.8033], ["V", "1a", 0.4995, 0.5041, 0.0082], ["V", "1a", 0.4995, 0.5067, 0.5057], ["V", "1a", 0.9971, 1.0085, 0.4998], ["O", "1a", 0.1487, 0.6516, 0.5573], ["O", "1a", 0.1529, 0.957, 0.2501], ["O", "1a", 0.1925, 0.3046, 0.9063], ["O", "1a", 0.304, 0.8036, 0.9049], ["O", "1a", 0.3418, 0.4559, 0.2542], ["O", "1a", 0.3531, 0.1502, 0.5567], ["O", "1a", 0.6525, 0.1502, 0.0561], ["O", "1a", 0.656, 0.4584, 0.7521], ["O", "1a", 0.6901, 0.8063, 0.3984], ["O", "1a", 0.8051, 0.3068, 0.3995], ["O", "1a", 0.8484, 0.6526, 0.058], ["O", "1a", 0.8527, 0.9563, 0.7497]], "relaxed_in": "r²SCAN+U (U = 1 eV on Cr and 1 eV on V)", "starting_structure": "a calculated one from the Materials Project"}, "values": {"magnetic_order": "antiferromagnetic", "kind_of_order_is_decided_in_this_method": true, "net_moment_μB_per_formula_unit": 0.0, "site_moments_μB": {"Cr1": [2.39, -2.39], "Cr2": [2.37, -2.37], "Cr3": [2.43, -2.43], "Cr4": [2.36, -2.36], "V1": [1.49, -1.49], "V2": [1.46, -1.46], "V3": [1.5, -1.5], "V4": [1.5, -1.5]}, "list_of_orders": [{"order": "the ground state's order (spins opposed in all of the Cr1–Cr3 pairs at 2.71 Å, all of the Cr2–V4 pairs at 2.74 Å, all of the Cr4–V3 pairs at 2.75 Å, none of the V1–V3 pairs at 2.91 Å, all of the Cr4–V2 pairs at 2.91 Å, all of the Cr1–V4 pairs at 3.67 Å, half of the Cr4–V1 pairs at 3.68 Å, half of the V2–V3 pairs at 3.68 Å and none of the Cr1–V4 pairs at 3.69 Å)", "energy_meV_per_magnetic_atom": -22}, {"order": "spins opposed in none of the Cr1–Cr3 pairs at 2.71 Å, all of the Cr2–V4 pairs at 2.74 Å, none of the Cr4–V3 pairs at 2.75 Å, none of the V1–V3 pairs at 2.91 Å, all of the Cr4–V2 pairs at 2.91 Å, none of the Cr1–V4 pairs at 3.67 Å, none of the Cr4–V1 pairs at 3.68 Å, all of the V2–V3 pairs at 3.68 Å and none of the Cr1–V4 pairs at 3.69 Å", "energy_meV_per_magnetic_atom": -21}, {"order": "spins opposed in all of the Cr1–Cr3 pairs at 2.71 Å, all of the Cr2–V4 pairs at 2.74 Å, all of the Cr4–V3 pairs at 2.75 Å, all of the V1–V3 pairs at 2.91 Å, all of the Cr4–V2 pairs at 2.91 Å, none of the Cr1–V4 pairs at 3.67 Å, none of the Cr4–V1 pairs at 3.68 Å, none of the V2–V3 pairs at 3.68 Å and none of the Cr1–V4 pairs at 3.69 Å", "energy_meV_per_magnetic_atom": -19.5}, {"order": "Cr opposed to V (spins opposed in none of the Cr1–Cr3 pairs at 2.71 Å, all of the Cr2–V4 pairs at 2.74 Å, all of the Cr4–V3 pairs at 2.75 Å, none of the V1–V3 pairs at 2.91 Å, all of the Cr4–V2 pairs at 2.91 Å, all of the Cr1–V4 pairs at 3.67 Å, all of the Cr4–V1 pairs at 3.68 Å, none of the V2–V3 pairs at 3.68 Å and all of the Cr1–V4 pairs at 3.69 Å)", "energy_meV_per_magnetic_atom": -14.1}, {"order": "parallel spins", "energy_meV_per_magnetic_atom": 0}]}, "ground_state": {"method": "r²SCAN+U", "program": "dft", "energy_above_hull_meV_per_atom": 9}, "notes_on_the_results": {"notes": ["By their coarse meshes of k-points, the list's energies can be several meV off.", "Spins are opposed in all of the Cr1–Cr3 pairs at 2.69 Å and in all of the Cr2–V4 pairs at 2.71 Å.", "This is the lowest state found from 50 collinear starts. The list's distances and energies, per Cr or V atom, are from rougher runs with fewer k-points, on the structure relaxed from parallel spins. With the two compared states relaxed and with the full k-points, this state lies 28 meV per Cr or V atom below parallel spins. The list leaves out further states, from −19.2 up.", "The electrons with a U may settle in several states, and this is the lowest that a search found in this cell."]}}